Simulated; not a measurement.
{"formula": "CaIn2Ge", "space_group": "P4/mmm", "property": "Bader charges", "method": {"name": "r²SCAN, with Bader's analysis of the density", "program": "our DFT code", "known_error": "In our tests on over 100 crystals, our DFT code's and VASP's mean charges of an element differed by 0.01 e in the median, and by about 0.3 e at most, in perchlorates, where our DFT code's match a calculation with all the electrons."}, "notes": ["A Bader charge is not an oxidation state: in a salt it's usually smaller, and in an alloy it also counts how the atoms share the space.", "Our own script averages the atoms' charges, and gives any maximum of the density on a bond between two like atoms of a non-metal or metalloid to those atoms.", "Electrons between the atoms, as in an electride, count as an atom's unless the density has a maximum there."], "values": {"mean_charges_e": {"Ca": 1.31, "In": -0.21, "Ge": -0.89}, "mean_basin_volumes_Å3": {"Ca": 13.9, "In": 26.5, "Ge": 28.5}}, "structure": {"cell": {"a": 4.422, "c": 4.874}, "sites": [["Ca", "1a", 0, 0, 0], ["In", "2e", 0, 0.5, 0.5], ["Ge", "1c", 0.5, 0.5, 0]], "relaxed_in": "r²SCAN", "starting_structure": "a calculated one from the Alexandria database"}, "ground_state": {"method": "r²SCAN", "program": "our DFT code", "energy_above_hull_meV_per_atom": 118, "magnetic_order": "none"}, "run_times": {"this_property": ["Our DFT code, r²SCAN single point with Bader charges (4 atoms, 2,178 k-points): 17 s on 4 vCPUs (AMD EPYC)."]}}